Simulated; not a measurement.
{"formula": "AgCuCdSiSe4", "space_group": "I-4", "property": "point defect", "of": {"defect": "P on Si's site"}, "method": {"name": "r²SCAN supercell at one k-point, searched from several starting structures in PBEsol, corrected for its size, and set against HSE06's band edges", "program": "VASP 6.6.1, with our DFT code for the band edges and the permittivity, and pydefect 0.10.1 for the correction"}, "notes": ["Charges from +1 to −1 were calculated, in a supercell of 48 atoms whose images lie 10.8 Å apart. There, at one mean-value k-point, away from Γ, VASP relaxed eleven defect structures with PBEsol, and then, with r²SCAN, the best at each charge that the defect held. A relaxation stops, often at its first step in the second functional, once it is predicted to gain under 4 meV more in the first or 8 meV in the second, and that gain is counted. One that runs out of steps may have up to 50 meV left. The size correction (after Kumagai and Oba) uses a static permittivity of 10.1 to 11.6 by axis.", "Only the nearest neighbours are listed, so longer bonds may be left out.", "The remaining notes are on the crystal's structure and ground state.", "r²SCAN puts Cu's and Ag's filled d levels too high, so such a compound's gap is typically 0.6 to 1.1 eV too narrow, and can close."], "values": {"host_band_gap_eV": 1.37, "stable_charges": [1, 0], "transition_levels": [{"charges": "+1/0", "above_valence_band_eV": 1.13, "below_conduction_band_eV": 0.24}], "formation_energy_with_fermi_level_at_valence_band_top_eV": {"+1": 0.77, "0": 1.9, "-1": 3.33}, "formation_energy_with_fermi_level_in_mid_gap_eV": 1.45, "growth_for_these_energies": {"favours_the_defect": "most", "chemical_potentials_from_elements_at_0_K_eV": {"P": -0.22, "Si": -0.49}, "in_equilibrium_with": ["the phases into which the crystal would decompose, in its place", "elemental Ag", "solid Ag₈SiSe₆ from Alexandria", "solid Cu₃SiSe₄ from OQMD", "solid SiSe₂ (structure by analogy)", "solid Cu₂P from Alexandria"]}, "unpaired_electrons": {"+1": 0, "0": 1}, "capture_of_a_carrier": {"charge_before": 0, "captures": "hole", "zero_phonon_line_eV": 1.13, "relaxation_energy_eV": 0.27, "mean_phonon_energy_meV": 20, "huang_rhys_factor": 13.8, "classical_barrier_to_nonradiative_capture_eV": 0.68, "emission_peak_if_radiative_eV": 0.86, "emission_width_at_300_K_eV": 0.29}}, "structure": {"cell": {"a": 5.832, "c": 11.269}, "sites": [["Ag", "2a", 0, 0, 0], ["Cu", "2b", 0, 0, 0.5], ["Cd", "2c", 0, 0.5, 0.25], ["Si", "2d", 0, 0.5, 0.75], ["Se", "8g", 0.2054, 0.2622, 0.6265]], "relaxed_in": "r²SCAN", "starting_structure": "a calculated one from the Open Quantum Materials Database"}, "ground_state": {"method": "r²SCAN", "program": "our DFT code", "energy_above_hull_meV_per_atom": 12, "magnetic_order": "none"}, "notes_on_the_results": {"notes": ["Aligned by the mean electrostatic potential, HSE06's valence-band top lies 0.55 eV below r²SCAN's, and its conduction-band bottom 0.17 eV above r²SCAN's, whose gap is 0.66 eV with the supercell's settings. Unless it is said below, a deep level stays put while those edges move, so its depth changes by that edge's shift.", "No negative state was found to be stable in the gap (though the crossing (0/−1) lies only 0.06 eV inside the conduction band).", "At a charge of +1, it has 4 Se at 2.28 Å, where Si had 4 Se at 2.30 Å. At a charge of 0, with one unpaired electron and 69% of the atoms' spin on one P and four Se, it has 4 Se at 2.38 Å, where Si had 4 Se at 2.30 Å.", "These energies put the crystal 12 meV per atom above its competing phases of other formulas, which is within the functional's error, so it is taken as level with them, which narrows the chemical potentials' range or fixes them.", "At a charge of 0 the defect can capture a hole from the valence-band top, which frees 1.13 eV. The atoms then move, by 2.7 amu^½ Å in mass-weighted distance, and give 0.27 eV to phonons, so the emission peaks at 0.86 eV. Of that relaxation, 0.05 eV is the correction for the cell's size, mostly for the ions' polarisation beyond it. The motion and its forces are only those within the cell. By the forces that set off that motion, the phonons' mean energy is 20 meV, and so the Huang–Rhys factor is 14. That makes the band 0.17 eV wide at half its height in the cold, and 0.29 eV at 300 K. The two states' parabolas cross 0.68 eV up, which is the classical barrier to capture without light. Any error in HSE06's gap passes into these energies. Stiff modes rule the phonons' mean energy, so the Huang–Rhys factor is a lower bound. In our tests in GaN, this method's emission peaks were 0.15 to 0.9 eV too low."], "on_the_method": {"known_error": "Twenty donors' levels were 0.15 eV from measured ones on average, but the seven deeper than 0.1 eV were 0.4 off and the worst 1.4; formation energies were 0.5 eV off for Schottky and Frenkel pairs, nearly all in halides, and a like calculation of neutral oxygen vacancies was 0.8 eV off."}}, "run_times": {"this_property": ["Our DFT code, r²SCAN single point (8 atoms, 4×4×4 k-mesh): 8 s on 4 vCPUs (AMD EPYC).", "Our DFT code, HSE06 single point with band energies (8 atoms, 75 k-points, bands at 1 k-point): 58 s on 16 vCPUs (AMD EPYC).", "Our DFT code, r²SCAN single point with band energies (8 atoms, 5×5×5 k-mesh, bands at 4 k-points): 15 s on 4 vCPUs (AMD EPYC).", "Our DFT code, r²SCAN DFPT Γ-point phonons, permittivity and Born charges with their ground state (8 atoms, 200 k-points, further k-points of its own for the field's response): 75 s on 16 vCPUs (AMD EPYC).", "pydefect, finite-size charge corrections, 13 runs: 2 to 3 s each on 4 vCPUs (AMD EPYC), summing to 33 s.", "Its runs, timed or not, include those on the perfect crystal, and any on an element, but not those behind its hull of competing phases."]}}